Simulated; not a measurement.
{"formula": "In2O3", "space_group": "Ia-3", "property": "point defect", "of": {"defect": "interstitial O"}, "method": {"name": "HSE06 supercell at one k-point, with the atoms relaxed from where r²SCAN left them after a search in PBEsol, and corrected for its size, with r²SCAN's changes of energy in a larger supercell of 160 atoms", "program": "VASP 6.6.1, with our DFT code for the band gap and the permittivities, and pydefect 0.10.1 for the correction", "known_error": "This sort of defect wasn't checked systematically, but donors' levels deeper than 0.1 eV were 0.3 eV from measured ones on average, and anion vacancies' 0.5 eV; those tests had no larger supercell and no relaxation in the hybrid."}, "notes": ["Each charge's spin was chosen in PBEsol, at a k-point that splits degenerate levels, so a higher one may be the true one. Only its likeliest places were calculated, so a lower one may have been missed. Only the nearest neighbours are listed, so longer bonds may be left out.", "The remaining notes are on the crystal's structure and ground state.", "The gap of an oxide of Zn, Cd, In or tetravalent Sn in r²SCAN is often half the real one."], "caution": "Some of these results are doubtful; see the notes after them.", "values": {"host_band_gap_eV": 2.6, "stable_charges": [2, 1, 0, -2], "transition_levels": [{"charges": "+2/+1", "above_valence_band_eV": 0.6, "below_conduction_band_eV": 2.0}, {"charges": "+1/0", "above_valence_band_eV": 0.94, "below_conduction_band_eV": 1.65}, {"charges": "0/-2", "above_valence_band_eV": 2.47, "below_conduction_band_eV": 0.13}], "capture_of_a_carrier": {"charge_before": 1, "captures": "electron", "zero_phonon_line_eV": 1.65, "relaxation_energy_eV": 1.46, "mean_phonon_energy_meV": 96, "huang_rhys_factor": 15.1, "classical_barrier_to_nonradiative_capture_eV": 0.01, "emission_peak_if_radiative_eV": null, "emission_width_at_300_K_eV": null}}, "structure": {"cell": {"a": 10.158}, "sites": [["In", "8a", 0, 0, 0], ["In", "24d", 0.2839, 0, 0.25], ["O", "48e", 0.0954, 0.1402, 0.6321]], "relaxed_in": "r²SCAN", "starting_structure": "a measured one from the Crystallography Open Database"}, "ground_state": {"method": "r²SCAN", "program": "our DFT code", "energy_above_hull_meV_per_atom": 0, "magnetic_order": "none"}, "notes_on_the_results": {"notes": ["Charges from +2 to −2 were calculated, in a supercell of 80 atoms whose images lie 10.2 Å apart. There, at one mean-value k-point, away from Γ, VASP relaxed 22 defect structures with PBEsol, and then, with r²SCAN, the best at each charge that the defect held. A relaxation stops, often at its first step in the second functional, once it is predicted to gain under 4 meV more in the first or 8 meV in the second, and that gain is counted. One that runs out of steps may have up to 50 meV left. The size correction (after Kumagai and Oba) uses a static permittivity of 10.5.", "VASP then relaxed the perfect cell and five of the defect's structures in HSE06, on the same lattice. The perfect cell's atoms hardly moved. The valence-band top is the perfect cell's highest level, moved by r²SCAN's step from its k-point to the true top, and the gap of 2.6 eV is HSE06's by our DFT code.", "With r²SCAN, VASP also relaxed the states that are stable or nearly so in a larger supercell, of 160 atoms whose images lie 14.4 Å apart, and corrected them likewise. That changed their energies by +0.08 eV at +2, −0.01 eV at +1, −0.02 eV at 0, −0.16 eV at −1 and −0.33 eV at −2. HSE06 wasn't run in that cell, and its energies at those charges are given the same changes. A still larger cell might move a level by up to as much again, either way.", "As the Fermi level rises through the gap, the defect's charge goes from +2 to +1, then 0, then −2. (+2/+1) lies 0.60 eV above the valence-band top and 2.00 eV below the conduction-band bottom. (+1/0) lies 0.94 eV above the valence-band top and 1.65 eV below the conduction-band bottom. (0/−2) lies 2.47 eV above the valence-band top and 0.13 eV below the conduction-band bottom. It takes more than one electron at once (negative U), and there the charge −1 lies 0.38 eV higher.", "Counting from the valence-band top, the study from r²SCAN's energies, in the same gap, has (+2/+1) at 0.39 eV; (+1/0) at 1.00 eV; (0/−2) at 2.37 eV.", "At a charge of −2, it has 4 In at 2.13 to 2.21 Å and 3 O at 2.54 Å. At a charge of 0, it has 1 O at 1.47 Å. At a charge of +1, with one unpaired electron and 88% of the atoms' spin on two O, it has 1 O at 1.32 Å. At a charge of +2, it has 2 O at 1.42 Å.", "The defect's own relaxation in HSE06 gained 0.10 eV at +2, 0.18 eV at +1, 0.04 eV at 0, 0.06 eV at −1 and 0.02 eV at −2.", "At a charge of +1 the defect can capture an electron from the conduction-band bottom, which frees 1.65 eV. The atoms then move, by 2.9 amu^½ Å in mass-weighted distance, and give 1.46 eV to phonons, so the emission peaks at 0.20 eV. Of that relaxation, 0.28 eV is the correction for the cell's size, mostly for the ions' polarisation beyond it. The motion and its forces are only those within the cell. By the forces that set off that motion, the phonons' mean energy is 96 meV, and so the Huang–Rhys factor is 15. That makes the band 0.88 eV wide at half its height in the cold, and 0.90 eV at 300 K. The two states' parabolas cross 0.01 eV up, which is the classical barrier to capture without light. Any error in HSE06's gap passes into these energies. Stiff modes rule the phonons' mean energy, so the Huang–Rhys factor is a lower bound. By these energies so much of what the capture frees goes to phonons that it would hardly give light, so its peak and width are only for information. In our one test, HSE06 put the emission of C in GaN 0.6 eV too low.", "That near the conduction-band bottom, and at so high a charge, (0/−2) may not lie in the gap at all, given the error of the correction for the cell's size.", "In the study in r²SCAN, the last hole at a charge of +2 is bound hardly more deeply, if at all, than one that traps itself in the perfect crystal, which gains 0.34 eV with its self-interaction avoided. So it may belong or pass to the host, and that charge may not be stable. HSE06 often makes so wide a gap too narrow, by a few tenths of an eV or, in the widest, by over 2 eV, so levels may lie further from one edge or both than is given, and one just inside the true gap may be missed."]}, "run_times": {"this_property": ["Our DFT code, r²SCAN single point (40 atoms, 3×3×3 k-mesh): 7 s on 4 vCPUs (AMD EPYC).", "Our DFT code, HSE06 single point with band energies (40 atoms, 3×3×3 k-mesh, bands at 4 k-points): 1.7 min on 32 vCPUs (AMD EPYC).", "Our DFT code, r²SCAN single point with band energies (40 atoms, 32 k-points, bands at 4 k-points): 18 s on 4 vCPUs (AMD EPYC).", "Our DFT code, r²SCAN DFPT Γ-point phonons, permittivity and Born charges with their ground state (40 atoms, 3×3×3 k-mesh, 3×3×3 k-mesh for the density and further k-points of its own for the field's response): 2.6 min on 16 vCPUs (AMD EPYC).", "pydefect, finite-size charge corrections, 28 runs: 2 to 3 s each on 4 vCPUs, summing to 58 s.", "Its runs, timed or not, include those on the perfect crystal, and the semilocal search for the defect's structures."]}}